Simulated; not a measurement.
{"formula": "Gd3InS6", "space_group": "Pnnm", "property": "orbital make-up of the electronic states", "method": {"name": "r²SCAN, with Löwdin's projections of the states", "program": "our DFT code", "known_error": "In our tests on 61 crystals, our DFT code and VASP agreed within 0.05 eV on a centre and 1 point on a share nine times in ten, but another choice of orbitals often changes a share by 10 to 60% of itself, and typically moves a centre by 0.1 eV, or by 0.3 for an early metal's d and 0.7 for a metal's p."}, "notes": ["Our DFT code projects the states on free atoms' orbitals, made orthogonal by Löwdin's method, and our own script averages over energy, so counts and shares are approximate.", "A shell's centre is the mean energy of the middle 80% of its filled states, over all its element's atoms, and its marks are the means around their 10% and 90% points. Its count includes its share of the bonds, so a formally empty shell has one too.", "r²SCAN puts Gd's filled 4f states about 3 eV too high, and its empty ones too low.", "Energies are from the valence-band top, and states are counted down to −12 eV, or −17 for Gd 5d, In 5s, In 5p and S 3p. A shell may have gaps between its marks, so its centre is a mean and needn't be a level. Weight in a distant band can pull a mark far out, and the centre too.", "The shares of the highest filled and the lowest empty state are means over any states that are degenerate with them. Those within 0.3 eV can differ, since a flatter band nearby can outweigh that state.", "The rest of the states lies in shells that aren't named, such as most elements' outer s, or in no orbital, as between the atoms. Most metals' empty p shells aren't projected on, so their neighbours' counts and shares take in part of that weight.", "The d shell of Gd is wide enough to take in part of the neighbours' states, so its weight in the filled states can be too high.", "These states are calculated without spin–orbit coupling, which would split Gd 4f and In 5p.", "The remaining notes are on the crystal's structure and ground state.", "The gap in r²SCAN is typically 20 to 30% too narrow, by our tests.", "r²SCAN can choose the wrong magnetic order, or give one to a crystal that really has none."], "values": {"filled_shells": {"Gd 5d": {"electrons_per_atom": 1.8, "centre_eV": null, "lower_mark_eV": null, "upper_mark_eV": -1.0}, "Gd 4f": {"electrons_per_atom": 7.1, "centre_eV": -4.53, "lower_mark_eV": -4.8, "upper_mark_eV": -4.3}, "In 5s": {"electrons_per_atom": 0.9, "centre_eV": -6.13, "lower_mark_eV": -12.6, "upper_mark_eV": -2.8}, "In 5p": {"electrons_per_atom": 1.6, "centre_eV": null, "lower_mark_eV": null, "upper_mark_eV": -1.6}, "S 3p": {"electrons_per_atom": 4.7, "centre_eV": -2.18, "lower_mark_eV": -4.1, "upper_mark_eV": -0.7}}, "shares_within_0.3_eV_of_the_valence_band_top_percent": {"S 3p": 90, "Gd 5d": 4, "Gd 4f": 2, "In 5p": 1, "the rest": 3}, "shares_within_0.3_eV_of_the_conduction_band_bottom_percent": {"Gd 5d": 75, "S 3p": 9, "Gd 4f": 8, "In 5s": 1, "the rest": 6}, "shares_of_the_highest_filled_state_percent": {"S 3p": 92, "Gd 4f": 3, "Gd 5d": 2, "the rest": 3}, "shares_of_the_lowest_empty_state_percent": {"Gd 5d": 81, "S 3p": 8, "Gd 4f": 3, "In 5s": 1, "the rest": 7}}, "structure": {"cell": {"a": 13.612, "b": 16.549, "c": 3.884}, "sites": [["Gd", "4g", 0.2481, 0.1067, 0], ["Gd", "4g", 0.311, 0.8541, 0], ["Gd", "4g", 0.4602, 0.2763, 0], ["In", "2a", 0, 0, 0], ["In", "2c", 0, 0.5, 0], ["S", "4g", 0.1114, 0.2536, 0], ["S", "4g", 0.1122, 0.8837, 0], ["S", "4g", 0.1822, 0.7129, 0], ["S", "4g", 0.1909, 0.4797, 0], ["S", "4g", 0.4048, 0.585, 0], ["S", "4g", 0.4799, 0.1041, 0]], "relaxed_in": "r²SCAN", "starting_structure": "a calculated one from the Materials Project"}, "ground_state": {"method": "r²SCAN", "program": "our DFT code", "energy_above_hull_meV_per_atom": 0, "magnetic_order": "antiferromagnetic"}, "notes_on_the_results": {"notes": ["Part of Gd 5d lies far down, among the s bands, which pull its lower mark down to −11.8 eV, and can pull its centre too, which comes out at −3.56 eV, so neither is given as a value.", "Part of In 5p lies far down, among the s bands, which pull its lower mark down to −12.4 eV, and can pull its centre too, which comes out at −6.16 eV, so neither is given as a value.", "The remaining notes are on the crystal's structure and ground state.", "The crystal's relaxation began in space group P2_12_12 with 40 atoms in the primitive cell, and ended within 0.03 Å of the higher symmetry of space group Pnnm."]}, "run_times": {"this_property": ["Our DFT code, r²SCAN single point with density of states (40 atoms, 63 k-points, 224-point k-mesh for the density of states, spin-polarised): 34 min on 16 vCPUs (Intel Xeon)."]}}